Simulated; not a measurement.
{"formula": "EuC10", "space_group": "Im-3", "property": "Mössbauer parameters", "of": {"nucleus": "151Eu"}, "method": {"name": "r²SCAN", "program": "dft", "known_error": "In our tests its isomer shifts missed 26 measured ones by 1.3 mm/s on average, of a range of 14."}, "notes": ["The parameters are for atoms at rest. Velocities are for the γ ray of 21.54 keV. The coupling is eQVzz, for the ground level's tabulated quadrupole moment Q of +903 mb (Stone, IAEA, INDC(NDS)-0833, 2021).", "The isomer shift is against EuF₃, from the density at the nucleus by a straight line that is fitted to the measured shifts of 26 sites. It spreads the shifts of Eu(II) about half as widely again as they are measured. For Eu(III) it has held only in oxides and a fluoride. Beside Cl and Br, r²SCAN left that ion partly divalent, and its shift 4 mm/s too low. We haven't compared this nucleus's calculated couplings with measured ones.", "Spin–orbit coupling is left out, which can move the gradients at and beside Eu. In our tests it moved some heavy elements' by next to nothing, and Bi's in Bi₂Se₃ by over half.", "The gradients are those of the magnetic state, whose order, uneven filling of the orbitals or slight distortion can give a site a gradient or an asymmetry that the structure's symmetry forbids.", "In a metal, Eu that is really trivalent or of intermediate valence can come out too nearly divalent, with a shift that is several mm/s too low.", "The line was fitted to shifts from −13.6 to +0.8 mm/s, so one outside that range may be further off.", "The remaining notes are on the crystal's structure and ground state.", "r²SCAN puts Eu's filled 4f levels too high, which narrows the gap of a compound of divalent Eu or closes it, and its volume can be 5% too small.", "r²SCAN can choose the wrong magnetic order in a metal."], "caution": "The crystal's structure or ground state is in some doubt; see the notes after the results.", "values": {"sites": {"Eu": {"isomer_shift_mm_per_s": -14.3, "quadrupole_coupling_mm_per_s": -7.03, "Vzz_1e21_V_per_m2": -5.59, "asymmetry": 0.65, "Vzz_axis": "along ⟨100⟩"}}}, "structure": {"cell": {"a": 10.919}, "sites": [["Eu", "12e", 0.2288, 0, 0.5], ["C", "24g", 0, 0.0661, 0.321], ["C", "48h", 0.0652, 0.2366, 0.2122], ["C", "48h", 0.1068, 0.1316, 0.2801]], "relaxed_in": "r²SCAN", "starting_structure": "a measured one from the Crystallography Open Database"}, "ground_state": {"method": "r²SCAN", "program": "dft", "energy_above_hull_meV_per_atom": 255, "magnetic_order": "ferromagnetic", "kind_of_order_is_decided_in_this_method": false}, "notes_on_the_results": {"notes": ["No hyperfine field is given, since in our tests at Eu and Gd its contact part was 3 to 8 times the whole measured field.", "The remaining notes are on the crystal's structure and ground state.", "The magnetic order is undecided, since the lowest states are too close to rank with confidence."]}, "run_times": {"this_property": ["r²SCAN single point with electric field gradients, 2 runs (66 atoms, spin-polarised): 65 s (5×5×5 k-mesh) and 2.1 min (6×6×6 k-mesh) on 16 vCPUs (Intel Xeon)."]}}